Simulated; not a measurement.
{"title": "Selective deposition: binding and first reactions of RuO₄ [ruthenium tetroxide] on hydroxylated rutile SnO₂(110), with 4.7 terminal OH and 4.7 bridging OH per nm²", "notation": "A star marks what is bound to the surface.", "series": [{"series": "Selective deposition: RuO₄ [ruthenium tetroxide] on each surface", "what_changes": "the surface"}, {"series": "Selective deposition: each precursor on hydroxylated rutile SnO₂(110), with 4.7 terminal OH and 4.7 bridging OH per nm²", "what_changes": "the precursor"}], "method": {"slab": "The slab was cut from the bulk crystal, with 4 trilayers, of which the lowest 2 are held. Water was split on it, at places that were sought with the learned potential PET-MAD and ranked in r²SCAN+rVV10. Its back has the same ending, which is held too. For this record DFT relaxed all but the 90 held atoms of the slab's 180 (Sn₄₈H₂₄O₁₀₈), in a periodic cell of 11.71 by 11.71 Å at 70° (1.29 nm²) that is 32.5 Å high.", "dft": "Plane-wave PAW DFT, with a cutoff of 540 eV (around which the plane waves fade out), the Γ point alone, Gaussian smearing of 0.01 eV and a dipole correction. Each gas is one molecule in a box, at the same cutoff. Structures were converged on r²SCAN+rVV10's own forces, to 0.03 eV/Å unless a doubt says otherwise, by our optimiser, in which a learned potential only chooses the next point. Each energy is then a single point with a search for lower electronic states, magnetic ones included. The values in HSE06-D3(BJ), optB88-vdW, rev-vdW-DF2 and ωB97M-V are such single points on r²SCAN+rVV10's structures, and not those methods' own minima or saddles.", "search_for_poses": "Poses of the whole molecule were proposed by the learned potential PET-MAD-S 1.6.0 and another learned potential, from 208 starts and by brief heating. DFT relaxed 6 of the lowest. The bound state is the lowest that stayed whole, of those and of the reactions' own starts, and a lower one may exist.", "search_for_reactions": "The sorts of reaction were chosen by rule, from the molecule's groups and the face's sites. Each was searched with the potential PET-MAD (PET-MAD-S 1.6, learned from r²SCAN without spin), with D3(BJ) added, from many docked starts at a few sites of each kind and from the lowest poses, by climbing from half-made bonds and by driving them. A second search with a learned potential proposed further paths. DFT followed the likeliest paths of the likeliest sorts, going by their tops and by how firmly their products are held. A product is its own path's, and a lower one may lie at another site. A saddle has a negative curvature in DFT, and was followed down on both sides. No barrier was searched for between the gas, the bound state and a path's own start. A lower path, or another reaction altogether, may exist.", "warnings": "The optimiser's points go through the program's interface for dynamics, which can warn of a trajectory's energy whenever the search jumps to an unrelated structure. A real change of electronic state at a given structure shows against its single point, and is then listed as a doubt.", "states": "All of these are r²SCAN+rVV10's, unless a key names another method. An atom's number is its place in the cell, and a bonded neighbour is any atom within about 1.3 times the sum of the covalent radii, which at a saddle can be a mere contact. Energies count from the surface before the step, with any arriving gas far away. An imaginary wavenumber is from DFT's curvature along a direction that the optimiser's model gave, so its size is a lower limit. Atoms' moments are Hirshfeld's. A slab's gap and edges are those of the whole thin slab at its k-points, surface states and underside included, so they aren't the material's own. Where a molecule has no bound empty level, its LUMO is a state of its box. The dipole is the whole cell's, and is positive where its positive end is on top. Lists of vibrations hold the other atoms still, and so can give a smaller imaginary one. Positions are those of the molecule and the atoms that hold it, with the vacuum along +z."}, "known_errors": ["This method's transition states missed our check against measurements: r²SCAN+rVV10 put 18 of 19, mostly of small molecules on silicon and metals, lower against the gas than experiments do, and was off by 0.38 eV on average (76% of their mean size, or 3.7 decades in a rate at 250 °C), and rev-vdW-DF2 by 0.30 eV (59%). A second check judged r²SCAN+rVV10's mean errors by pass marks that we fixed beforehand. Its measurements are mostly of small molecules, and its desorptions mostly of weakly bound ones, near 200 K. The 55 free-energy barriers to desorption from metals were 22% off, mostly too high, which passes, but is no better than guessing one value for all (rev-vdW-DF2 was 30% off, mostly too low, and misses). Without Au and Ag r²SCAN+rVV10's error is 32%, which would miss. The 31 on bare oxides and graphite were 18% off, which passes (rev-vdW-DF2 was 29% off, and misses). The 20 prefactors of desorption were 1.5 decades off, mostly too high, which only just passes, but is no better than guessing one value for all. The 16 free-energy barriers to a first reaction on metals were 26% off, mostly too low, which misses (rev-vdW-DF2 was 26% off, mostly too low, and misses). The 14 free-energy barriers to a layer's decomposition on metals were 51% off, mostly too high, which misses, and is no better than guessing one value for all (rev-vdW-DF2 was 50% off, and misses). The worst was four times too high, in a perfect layer that left its fragments no free site, and 3 more layers gave no value. The 10 chances that a precursor reacts at a collision were 4.2 decades off, too high in 8, which misses, and is no better than guessing one value for all (rev-vdW-DF2 was 4.0 decades off, too high in 8, and misses). About half of those references are our estimates from the dose that saturates a face, whereas the calculation is for its best site. The 12 chances that H₂ or CH₄ reacts at a collision with a metal were 1.6 decades off, too high in 12, which passes (rev-vdW-DF2 was 1.0 decades off, too high in 10, and passes). The 43 full layers' densities were 27% off, which misses. On metals the outcome was right for 42 of 43 molecules that react on heating, and 18 of 27 that leave whole, which misses. Another 5 of its slowest cases hadn't ended. No rate was checked for a precursor of Mo, Ru or Hf, on a native oxide, or for any precursor on a layer.", "In r²SCAN+rVV10, 39 bound states moved by 0.02 eV on average (1% of the binding), and by 0.2 eV at most. The tops of 34 fastest reactions moved by 0.11 eV (11% of the barrier): four were lower by 0.1 to 0.5 eV, and three were higher, the worst by 0.8 and 1.2 eV. Once a slower reaction's top fell by 0.5 eV, which made it the fastest. Both searches share their potentials and their rules for sites, so they can miss the same path.", "Outside the rates, energies are electronic ones, extrapolated to no smearing, with no zero-point, thermal or entropy terms and no spin–orbit coupling. They hold for this slab and coverage, and the slab's size wasn't varied for this case.", "The face is one ideal slab, without steps, defects or impurities other than any that its description names, and it carries one such molecule in each cell.", "These are calculated steps on ideal slabs, and no forecast of whether or where a film grows, even where the methods agree. A rule that we built on such steps called 22 of 50 published cases of selective deposition rightly (44%), where always saying “no selectivity” gets 25."], "doubts": ["Binding on this face changes with the number of layers. On the bare slab, split water is bound about 0.1 eV (6%) more weakly than with five or six.", "Some of these results are doubtful; see the notes after them."], "binding": {"value": {"quantity": "adsorption energy, which is negative where it binds. With its sign turned it's the barrier to desorption, if none lies in the way of adsorption", "eV": {"r²SCAN+rVV10": -0.49, "HSE06-D3(BJ)": -0.52, "optB88-vdW": -0.49, "rev-vdW-DF2": -0.34, "ωB97M-V": -0.44}, "agreement": "The slab's 5 methods with dispersion agree on the sign, and span 0.18 eV, or 37% of r²SCAN+rVV10's value."}, "relaxed_poses_above_the_lowest_in_r²SCAN+rVV10_eV": "0.00, 0.00, 0.00, 0.04, 0.04, 0.08. These are the relaxations' own energies, before any search for a lower magnetic state.", "held_by": "1 hydrogen bond between its O and the face's H", "shortest_distances_Å": {"its O to the face's H": 2.25}, "states": {"the surface alone": {"bonded_neighbours_Å": {"O157": "H163 1.00, Sn146 2.10, Sn145 2.11", "H175": "O174 0.97"}, "bader_charges_e": {"O157": -1.27, "H175": 0.59}, "gap_eV": {"r²SCAN+rVV10": 2.29, "HSE06-D3(BJ)": 3.39}, "band_edges_from_the_vacuum_eV": {"r²SCAN+rVV10": {"highest_filled": -7.49, "lowest_empty": -5.2}, "HSE06-D3(BJ)": {"highest_filled": -8.39, "lowest_empty": -5.0}}, "dipole_e_Å": 0.0}, "the free molecule": {"bonded_neighbours_Å": {"Ru181": "O185 1.68, O182 1.68, O184 1.68, O183 1.68", "O185": "Ru181 1.68"}, "bader_charges_e": {"Ru181": 2.42, "O185": -0.61}, "homo_lumo_gap_eV": {"r²SCAN+rVV10": 3.5, "HSE06-D3(BJ)": 4.49}}, "the bound molecule": {"bonded_neighbours_Å": {"O157": "H163 1.01, Sn146 2.11, Sn145 2.12", "H175": "O174 0.97", "Ru181": "O184 1.68, O183 1.68, O182 1.68, O185 1.69", "O185": "Ru181 1.69"}, "bader_charges_e": {"O157": -1.28, "H175": 0.6, "Ru181": 2.43, "O185": -0.63, "sum over the atoms from the gas": -0.04}, "gap_eV": {"r²SCAN+rVV10": 1.88, "HSE06-D3(BJ)": 2.95}, "dipole_e_Å": -0.06}}, "vibrations": {"method": "r²SCAN+rVV10, harmonic, with imaginary wavenumbers written as negative", "moving_atoms": "O4Ru", "zero_point_energy_less_the_reactants_eV": 0.02, "wavenumbers_per_cm": [984, 977, 975, 957, 367, 360, 354, 336, 331, 84, 81, 60, 41, 35, 18]}, "positions_Å": "Sn145 3.90 2.79 18.44; Sn146 6.53 4.63 18.43; O157 5.32 3.57 19.80; H163 5.86 2.81 20.19; O174 5.69 8.81 20.46; H175 5.30 8.09 20.97; Ru181 4.77 4.76 22.62; O182 5.76 3.40 22.70; O183 3.30 4.36 21.90; O184 4.47 5.30 24.18; O185 5.53 5.99 21.76"}, "reactions": [{"sort": "addition of the face's O–H to its oxo ligand", "equation": "O–H* + RuO₄ → O–RuO₃(OH)*", "reacting_bonds": {"where_the_path's_search_began": "at an OH bonded to one Sn, with the proton of a neighbour, an OH bonded to two Sn", "bonds_to_form": ["H167–O183", "Ru181–O174"], "bonds_to_break": ["O161–H167"], "pairs_that_the_search_drew_together": ["H175–O161"], "bonds_free_to_break_or_stay": ["O174–H175"]}, "outcome": "One saddle was found on the path.", "doubts": ["Some of these results are doubtful; see the notes after them."], "values": [{"quantity": "barrier, from the bound molecule to the highest saddle", "eV": {"r²SCAN+rVV10": 1.0, "HSE06-D3(BJ)": 1.22, "optB88-vdW": 1.07, "rev-vdW-DF2": 1.09, "ωB97M-V": 1.19}, "agreement": "The slab's 5 methods with dispersion span 0.22 eV, or 22% of r²SCAN+rVV10's value."}, {"quantity": "energy of the highest saddle, from the reactants apart", "eV": {"r²SCAN+rVV10": 0.51, "HSE06-D3(BJ)": 0.7, "optB88-vdW": 0.58, "rev-vdW-DF2": 0.74, "ωB97M-V": 0.74}, "agreement": "The slab's 5 methods with dispersion agree on the sign, and span 0.23 eV, or 45% of r²SCAN+rVV10's value."}, {"quantity": "reaction energy with all the products on the surface, from the reactants apart", "eV": {"r²SCAN+rVV10": 0.5, "HSE06-D3(BJ)": 0.7, "optB88-vdW": 0.56, "rev-vdW-DF2": 0.72, "ωB97M-V": 0.75}, "agreement": "The slab's 5 methods with dispersion agree on the sign, and span 0.25 eV, or 50% of r²SCAN+rVV10's value."}], "notes": ["HSE06-D3(BJ)'s values are less sure, since the program warned of the saddle and the path's end (dispersion reference change).", "In ωB97M-V the atoms' moments differ much from r²SCAN+rVV10's in the saddle and the path's end."], "states": [{"state": "the path's start", "is": "a minimum", "energy_eV": -0.24, "lengths_Å": {"H167–O183": 3.65, "Ru181–O174": 2.88, "O161–H167": 1.0, "H175–O161": 3.0, "O174–H175": 0.97}, "bonded_neighbours_Å": {"O161": "H167 1.00, Sn147 2.10, Sn150 2.10", "H167": "O161 1.00", "O174": "H175 0.97, Sn144 2.03", "H175": "O174 0.97", "Ru181": "O182 1.68, O183 1.68, O184 1.68, O185 1.70", "O183": "Ru181 1.68"}, "bader_charges_e": {"O161": -1.27, "H167": 0.64, "O174": -1.22, "H175": 0.58, "Ru181": 2.44, "O183": -0.6, "sum over the atoms from the gas": -0.05}, "gap_eV": {"r²SCAN+rVV10": 2.22, "HSE06-D3(BJ)": 3.29}, "dipole_e_Å": -0.17}, {"state": "the saddle", "is": "a saddle", "energy_eV": 0.51, "lengths_Å": {"H167–O183": 1.02, "Ru181–O174": 2.19, "O161–H167": 1.58, "H175–O161": 2.14, "O174–H175": 0.97}, "angles_deg": {"O161–H167–O183": 174, "H175–O174–Ru181": 107}, "imaginary_wavenumber_per_cm": 46, "bonded_neighbours_Å": {"O161": "Sn147 2.03, Sn150 2.03", "H167": "O183 1.02", "O174": "H175 0.97, Sn144 2.09, Ru181 2.19", "H175": "O174 0.97", "Ru181": "O185 1.68, O184 1.68, O182 1.68, O183 1.87, O174 2.19", "O183": "H167 1.02, Ru181 1.87"}, "bader_charges_e": {"O161": -1.28, "H167": 0.65, "O174": -1.18, "H175": 0.59, "Ru181": 2.48, "O183": -0.97, "sum over the atoms from the gas": -0.1}, "gap_eV": {"r²SCAN+rVV10": 1.27, "HSE06-D3(BJ)": 2.41}, "dipole_e_Å": -0.06}, {"state": "the path's end", "is": "a minimum", "energy_eV": 0.5, "lengths_Å": {"H167–O183": 0.99, "Ru181–O174": 2.15, "O161–H167": 1.72, "H175–O161": 1.8, "O174–H175": 0.99}, "bonded_neighbours_Å": {"O161": "Sn147 2.03, Sn150 2.04", "H167": "O183 0.99", "O174": "H175 0.99, Sn144 2.10, Ru181 2.15", "H175": "O174 0.99", "Ru181": "O185 1.68, O184 1.68, O182 1.68, O183 1.90, O174 2.15", "O183": "H167 0.99, Ru181 1.90"}, "bader_charges_e": {"O161": -1.28, "H167": 0.63, "O174": -1.18, "H175": 0.61, "Ru181": 2.48, "O183": -0.98, "sum over the atoms from the gas": -0.1}, "gap_eV": {"r²SCAN+rVV10": 1.32, "HSE06-D3(BJ)": 2.41}, "dipole_e_Å": -0.07}], "vibrations_at_its_top": {"method": "r²SCAN+rVV10, harmonic, with imaginary wavenumbers written as negative", "moving_atoms": "H3O6Ru", "zero_point_energy_less_the_reactants_eV": 0.01, "wavenumbers_per_cm": [3675, 3636, 2675, 1232, 1075, 958, 947, 943, 922, 826, 687, 614, 534, 520, 501, 443, 408, 377, 376, 346, 333, 283, 269, 226, 159, 152, 109, 62, 53, -21]}, "positions_Å": {"the saddle": "Sn144 5.91 8.28 18.47; Sn147 2.71 10.15 18.47; Sn150 5.26 11.93 18.51; O161 4.06 10.90 19.78; H167 3.84 9.92 21.00; O174 5.77 8.62 20.53; H175 5.58 9.58 20.53; Ru181 4.60 7.73 22.15; O182 5.42 6.39 21.54; O183 3.60 9.26 21.74; O184 3.39 7.07 23.11; O185 5.69 8.40 23.23", "the path's end": "Sn144 5.91 8.28 18.46; Sn147 2.71 10.15 18.46; Sn150 5.26 11.93 18.50; O161 4.08 10.88 19.78; H167 3.72 9.93 21.18; O174 5.62 8.72 20.49; H175 5.21 9.61 20.37; Ru181 4.64 7.74 22.13; O182 5.52 6.46 21.49; O183 3.51 9.24 21.86; O184 3.48 7.00 23.09; O185 5.72 8.44 23.21"}, "notes_on_the_results": {"doubts": ["A neighbouring proton served, and at the path's end its group hasn't got the reacting group's own in return.", "Its product is only a shoulder just past the saddle, and no settled form of it was found."]}}], "rates": {"about": "Rates are by transition-state theory, from each named method's energies on r²SCAN+rVV10's structures, with a value for each temperature. The spread is the range of the methods' logarithms. rev-vdW-DF2 and optB88-vdW are close kin, so their agreement shows little. Gases are ideal, with their translation, rigid rotation, symmetry number and spin. Calculated vibrations are r²SCAN+rVV10's harmonic ones, of the whole molecule and of the surface's light atoms that it engages. A small imaginary one counts as real, and any under 50 cm⁻¹ is raised to that. Every site is taken to cover 0.2 nm², to match the calculated one, to ignore its neighbours and to trap each molecule that strikes it while it's empty. Desorption follows from that by detailed balance. “At once” marks a constant over kT/h, about 10¹³ s⁻¹, where this theory fails and no spread is given. A reaction's rate is how fast an unreacted site is converted for good, if that were its only reaction. A product can fall back until its by-product leaves, or until a further step uses it up, which is assumed to take a second. Only the time that a site spends unreacted is counted, so a rate can exceed that step's. The rate includes the wait for a molecule, so it can't exceed the collisions, and methods that all reach that limit may still differ on the barrier. Tunnelling, other conformers and a weakly bound molecule's free gliding are left out, so the spread isn't the whole error. These are single steps on an ideal face, and not rates of growth.", "celsius": [150, 250, 350, 450], "gas_pressure_Pa": 10, "log10_collisions_with_a_site_per_second": [4.3, 4.3, 4.2, 4.2], "the_whole_molecule": {"vibrations": "calculated", "entropy_of_adsorption_J_per_mol_K_at_250_C_and_1_bar": -139, "desorption": {"log10_prefactor_per_second_at_250_C": 15.3, "arrhenius_activation_energy_eV_at_250_C": {"r²SCAN+rVV10": 0.38, "optB88-vdW": 0.38, "HSE06-D3(BJ)": 0.41, "ωB97M-V": 0.33}, "log10_rate_constant_per_second": {"r²SCAN+rVV10": [10.8, 11.7, 12.2, 12.6], "rev-vdW-DF2": [12.5, "at once", "at once", "at once"], "optB88-vdW": [10.8, 11.7, 12.3, 12.6], "HSE06-D3(BJ)": [10.4, 11.4, 12.0, 12.4], "ωB97M-V": [11.3, 12.1, 12.6, 12.9], "spread": [2.1, null, null, null]}}, "log10_share_of_sites_taken_if_it_did_not_react": {"r²SCAN+rVV10": [-6.5, -7.4, -8.0, -8.4], "rev-vdW-DF2": [-8.2, -8.8, -9.2, -9.5], "optB88-vdW": [-6.5, -7.4, -8.0, -8.5], "HSE06-D3(BJ)": [-6.1, -7.1, -7.8, -8.2], "ωB97M-V": [-7.0, -7.9, -8.4, -8.8], "spread": [2.1, 1.7, 1.4, 1.3]}}, "reactions": [{"equation": "O–H* + RuO₄ → O–RuO₃(OH)*", "note": "By r²SCAN+rVV10 at 150 °C its product mostly falls back, so its rate rests on the assumed further step, and would be higher if that is quicker.", "vibrations": "calculated", "over_its_transition_state_from_the_bound_molecule": {"log10_prefactor_per_second_at_250_C": 11.0, "arrhenius_activation_energy_eV_at_250_C": {"r²SCAN+rVV10": 0.97, "rev-vdW-DF2": 1.06, "optB88-vdW": 1.04, "HSE06-D3(BJ)": 1.19, "ωB97M-V": 1.16}, "log10_rate_constant_per_second": {"r²SCAN+rVV10": [-0.6, 1.6, 3.1, 4.2], "rev-vdW-DF2": [-1.7, 0.8, 2.4, 3.6], "optB88-vdW": [-1.5, 0.9, 2.5, 3.7], "HSE06-D3(BJ)": [-3.3, -0.5, 1.3, 2.6], "ωB97M-V": [-2.9, -0.2, 1.6, 2.9], "spread": [2.7, 2.1, 1.8, 1.6]}}, "log10_reverse_rate_constant_per_second": {"r²SCAN+rVV10": [12.8, 12.8, 12.7, 12.7], "rev-vdW-DF2": [12.5, 12.6, 12.6, 12.6], "optB88-vdW": [12.6, 12.6, 12.6, 12.6], "HSE06-D3(BJ)": [12.9, 12.8, 12.8, 12.8], "ωB97M-V": ["at once", 12.9, 12.9, 12.8], "spread": [null, 0.3, 0.3, 0.2]}, "log10_rate_of_first_reaching_its_product_per_site_per_second": {"r²SCAN+rVV10": [-7.1, -5.8, -4.9, -4.2], "rev-vdW-DF2": [-9.9, -8.1, -6.8, -5.9], "optB88-vdW": [-8.0, -6.5, -5.5, -4.8], "HSE06-D3(BJ)": [-9.4, -7.7, -6.5, -5.6], "ωB97M-V": [-9.9, -8.1, -6.8, -5.9], "spread": [2.8, 2.3, 1.9, 1.7]}, "log10_rate_per_site_per_second": {"r²SCAN+rVV10": [-19.9, -18.6, -17.6, -17.0], "rev-vdW-DF2": [-22.4, -20.6, -19.4, -18.5], "optB88-vdW": [-20.6, -19.1, -18.1, -17.4], "HSE06-D3(BJ)": [-22.2, -20.5, -19.3, -18.4], "ωB97M-V": [-22.9, -21.0, -19.7, -18.7], "spread": [3.0, 2.4, 2.1, 1.7]}}]}, "notes_on_the_results": {"doubts": ["D3's coefficients for Ru switch near these structures, by a step of about 0.08 eV for each such atom, so HSE06-D3(BJ)'s values are less sure."]}, "run_times": ["placing of the adsorbate's starts, by geometry alone: 3 s on 4 vCPUs (Intel Xeon).", "relaxations with a learned potential, and not DFT, 2 runs (185 atoms): 3 to 27 s each on one shared H100.", "anneals by molecular dynamics, and relaxations with a learned potential, and not DFT, 2 runs (185 atoms): 43 to 75 s each on one shared H100.", "search for poses with the learned potential PET-MAD-S 1.6.0 and D3 (185 atoms): 2,236 s on 16 vCPUs (AMD EPYC).", "r²SCAN+rVV10 relaxation, with the learned potential PET-MAD choosing the steps, 10 runs (180 to 185 atoms): 54 to 440 s each on 16 vCPUs (AMD EPYC, Intel Xeon).", "r²SCAN+rVV10 single point, with a search for lower electronic states, 8 runs (180 to 185 atoms): 88 to 659 s each on 16 vCPUs (AMD EPYC, Intel Xeon).", "r²SCAN+rVV10 relaxation of a molecule in the DFT code, with the learned potential PET-MAD choosing the steps (5 atoms): 27 s on 8 vCPUs (AMD EPYC).", "r²SCAN+rVV10 single point of a molecule in the DFT code, with a search for lower electronic states (5 atoms): 35 s on 8 vCPUs (AMD EPYC).", "search for the step's paths with the learned potential PET-MAD and D3(BJ) (185 atoms): 7,155 s on 16 vCPUs (AMD EPYC).", "first guesses at the step's saddles with the learned potential PET-MAD and D3(BJ) (185 atoms): 969 s on 16 vCPUs (AMD EPYC).", "searches for saddles and their ends with a learned potential, and not DFT, 3 runs (185 atoms): 31 to 264 s each on one shared H100.", "turning groups about their bonds, with no energies: 4 s on 4 vCPUs (AMD EPYC).", "checks of the proposed structures with the learned potential PET-MAD and D3(BJ) (185 atoms): 348 s on 8 vCPUs (AMD EPYC).", "r²SCAN+rVV10 search for saddles and their ends in the DFT code, with the learned potential PET-MAD choosing the steps (185 atoms): 6,719 s on 32 vCPUs (Intel Xeon).", "rev-vdW-DF2 single point of a molecule in the DFT code, with a search for lower electronic states (5 atoms): 14 s on 8 vCPUs (AMD EPYC).", "optB88-vdW single point of a molecule in the DFT code, with a search for lower electronic states (5 atoms): 13 s on 8 vCPUs (AMD EPYC).", "HSE06-D3(BJ) single point of a molecule in the DFT code, with a search for lower electronic states (5 atoms): 16 s on 8 vCPUs (AMD EPYC).", "ωB97M-V single point of a molecule in the DFT code, with a search for lower electronic states (5 atoms): 36 s on 8 vCPUs (AMD EPYC).", "rev-vdW-DF2 single point, with a search for lower electronic states, 2 runs (180 to 185 atoms): 183 to 231 s each on 16 vCPUs (Intel Xeon).", "optB88-vdW single point, with a search for lower electronic states, 2 runs (180 to 185 atoms): 174 to 430 s each on 16 vCPUs (Intel Xeon).", "HSE06-D3(BJ) single point, with a search for lower electronic states, 2 runs (180 to 185 atoms): 382 to 565 s each on 16 vCPUs (AMD EPYC, Intel Xeon).", "ωB97M-V single point, with a search for lower electronic states, 2 runs (180 to 185 atoms): 1,305 to 5,718 s each on 16 vCPUs (AMD EPYC, Intel Xeon).", "rev-vdW-DF2 single points on 3 structures in the DFT code, with a search for lower electronic states (185 atoms): 950 s on 16 vCPUs (Intel Xeon).", "optB88-vdW single points on 3 structures in the DFT code, with a search for lower electronic states (185 atoms): 635 s on 16 vCPUs (Intel Xeon).", "HSE06-D3(BJ) single points on 3 structures in the DFT code, with a search for lower electronic states (185 atoms): 7,691 s on 16 vCPUs (Intel Xeon).", "a run of the DFT code that needed more memory (185 atoms): 1,743 s on 16 vCPUs (AMD EPYC).", "ωB97M-V single points on 3 structures in the DFT code, with a search for lower electronic states (185 atoms): 20,039 s on 32 vCPUs (Intel Xeon).", "r²SCAN+rVV10 force constants by finite differences in the DFT code, 5 runs (180 to 185 atoms): 309 to 1,831 s each on 16 vCPUs (AMD EPYC, Intel Xeon).", "r²SCAN+rVV10 force constants by finite differences in the DFT code (5 atoms): 96 s on 8 vCPUs (AMD EPYC)."]}